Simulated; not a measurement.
{"formula": "Mg3Al2N4", "space_group": "C2/c", "property": "quasiparticle band gap", "method": {"name": "G₀W₀ from r²SCAN, without phonons or spin–orbit coupling", "program": "dft", "known_error": "In our tests on 44 semiconductors without heavy atoms, none an oxide, G₀W₀ from r²SCAN missed the measured band gap by 0.15 eV on average, and was more often too wide."}, "notes": ["Excitons absorb light below this gap: by some tens of meV in a covalent semiconductor, by up to several tenths of an eV in an oxide, and by 1 to 4 eV where molecular ions or separate groups, such as NO₂⁻ or VO₄³⁻, hold them.", "The DFT code gives the quasiparticle levels, and our own scripts extrapolate them in plane waves and k-points and interpolate them onto a denser mesh of k-points.", "Coordinates of k are in the reciprocal axes of the conventional cell."], "caution": "Some of these results are doubtful; see the notes after them.", "structure": {"cell": {"a": 9.879, "b": 7.23, "c": 5.436, "beta": 90.19}, "sites": [["Mg", "4e", 0, 0.0986, 0.25], ["Mg", "8f", 0.1121, 0.3748, 0.0308], ["Al", "8f", 0.19, 0.1241, 0.6067], ["N", "8f", 0.1195, 0.3364, 0.4348], ["N", "8f", 0.1419, 0.0909, 0.9338]], "relaxed_in": "r²SCAN", "starting_structure": "a calculated one from the Alexandria database"}, "values": {"band_gap_eV": 4.78, "gap_type": "direct, or nearly so", "valence_top_at": "Γ", "conduction_bottom_at": "Γ", "least_direct_gap_eV": 4.78, "numerical_error_eV": 0.06, "quasiparticle_weight_at_valence_top": 0.79, "quasiparticle_weight_at_conduction_bottom": 0.82, "gap_between_the_same_states_in_r²SCAN_eV": 3.47, "gap_between_the_same_states_with_bare_exchange_eV": 11.0}, "ground_state": {"method": "r²SCAN", "program": "dft", "energy_above_hull_meV_per_atom": 97, "band_gap_eV": 3.47, "magnetic_order": "none"}, "notes_on_the_results": {"notes": ["Other k-points, in another valley or along a flat band, lie so near an edge in energy that whether the gap is direct is too close to tell. Taken at face value, the valence band is 0.03 eV lower at a point near k = (0.17, 0.17, −0.25) than at Γ.", "On 32 k-points, with the screening and the empty bands cut off at 100 eV, G₀W₀'s gap is an unconverged 4.49 eV. Extrapolating the mesh, from 16 and 32 points, changes that by −0.01 eV. Extrapolating the basis, by runs with harder PAW files and cutoffs of up to 260 eV on a coarser mesh, and by a remainder that is fitted to higher cutoffs in small cells, changes it by +0.30 eV. The numerical error is about ±0.06 eV, mostly from the basis."]}, "run_times": {"this_property": ["G₀W₀@r²SCAN quasiparticle energies with their ground state, 4 runs (18 atoms): from 14 s (4 k-points, 497 bands, 100 eV screening cutoff) to 42 s (4 k-points, 1,006 bands, 165 eV screening cutoff) on 4 vCPUs (AMD EPYC), summing to 94 s.", "G₀W₀@r²SCAN quasiparticle energies with their ground state, 2 runs (18 atoms): 17 s (32 k-points, 497 bands, 100 eV screening cutoff) and 26 s (4 k-points, 1,920 bands, 260 eV screening cutoff) on 16 vCPUs (AMD EPYC).", "r²SCAN single point with band energies (18 atoms, 50 k-points, bands at 11 k-points): 9 s on 4 vCPUs (AMD EPYC).", "Together these used 18 vCPU-minutes."]}}